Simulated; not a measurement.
{"formula": "(N2H6)Cl2", "space_group": "Pa-3", "property": "band gap", "method": {"name": "HSE06, without phonons or spin–orbit coupling, but for the values that name the coupling", "program": "dft", "known_error": "In our tests on crystals of molecules or rare-gas atoms, HSE06's gap was 2 to 4.6 eV narrower than our G₀W₀'s and 3.8 narrower than one measured band gap, though 0.3 above one edge of absorption."}, "caution": "The crystal's structure or ground state is in some doubt; see the notes after the results.", "structure": {"cell": {"a": 7.811}, "sites": [["N", "8c", 0.0532, 0.0532, 0.0532], ["H", "24d", 0.0257, 0.6402, 0.3811], ["Cl", "8c", 0.278, 0.278, 0.278]], "relaxed_in": "r²SCAN+rVV10", "starting_structure": "a measured one from the Crystallography Open Database"}, "values": {"band_gap_eV": 6.88, "gap_type": "indirect", "valence_top_at": "X", "conduction_bottom_at": "Γ", "least_direct_gap_eV": 6.92, "least_direct_gap_at": "Γ", "band_gap_with_spin_orbit_eV": 6.88}, "ground_state": {"method": "r²SCAN+rVV10", "program": "dft", "energy_above_hull_meV_per_atom": 116, "band_gap_eV": 5.93, "magnetic_order": "none"}, "notes_on_the_results": {"notes": ["Spin–orbit coupling doesn't change the gap in r²SCAN on this structure, and so is taken not to change HSE06's.", "The remaining notes are on the crystal's structure and ground state.", "Learned potentials relaxed some other structures of this formula and put them higher, and DFT didn't calculate them, so one may still be lower."]}, "run_times": {"this_property": ["HSE06 single point with band energies (40 atoms, 3×3×3 k-mesh, bands at 3 k-points): 18 s on 16 vCPUs (AMD EPYC).", "r²SCAN single point (40 atoms, 3×3×3 k-mesh): 7 s on 4 vCPUs (AMD EPYC).", "r²SCAN single point (40 atoms, 5×5×5 k-mesh): 7 s on 16 vCPUs (AMD EPYC).", "r²SCAN single point with band energies, 2 runs (40 atoms, 3×3×3 k-mesh): 6 s (bands at 18 k-points) and 8 s (bands at 23 k-points) on 16 vCPUs (AMD EPYC).", "r²SCAN+SOC single point with band energies (40 atoms, 3×3×3 k-mesh, with a search for the band edges over many further k-points): 11 s on 16 vCPUs (AMD EPYC).", "Together these used 14 vCPU-minutes.", "Of these, the runs added for a study of the band edges with spin–orbit coupling (methods run: r²SCAN, r²SCAN+SOC) used 9.0 vCPU-minutes.", "A calculation may also rest on runs that weren't added for it."]}}